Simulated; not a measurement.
{"formula": "PbAuF5", "space_group": "C2/c", "property": "spin–orbit splittings at the band edges", "method": {"name": "r²SCAN with spin–orbit coupling", "program": "dft", "known_error": "In our tests on 11 semiconductors with no atom heavier than tellurium, r²SCAN's split-off energies were typically 5% under the measured ones (in Carrier and Wei, arXiv:cond-mat/0403409), while its gaps are usually too narrow, and its spin splittings have had only one test against measurement (Sakano et al., arXiv:1205.3005)."}, "notes": ["The bands, and so the gap, were made self-consistent with spin–orbit coupling, with no atom moved.", "The crystal has an inversion, which with time reversal keeps every level twofold, so no band's spins are split.", "Coordinates of k are in the reciprocal axes of the conventional cell.", "The remaining notes are on the crystal's structure and ground state.", "In our tests on compounds of Rh, Ir, Pd, Pt or Au with oxygen or a halogen, the gap in r²SCAN+rVV10 was typically 30 to 50% narrower than HSE06's, which may itself be too wide."], "structure": {"cell": {"a": 7.277, "b": 10.111, "c": 6.421, "beta": 100.1}, "sites": [["Pb", "4e", 0, 0.3453, 0.25], ["Au", "4a", 0, 0, 0], ["F", "4b", 0, 0.5, 0], ["F", "8f", 0.1813, 0.1225, 0.146], ["F", "8f", 0.1514, 0.149, 0.6162]], "relaxed_in": "r²SCAN+rVV10", "starting_structure": "a calculated one from the Alexandria database"}, "values": {"r²SCAN_gap_without_the_coupling_eV": 1.7, "r²SCAN_gap_with_the_coupling_eV": 1.79, "valence_top_at": "near k = (0.02, 0.41, −0.01)", "conduction_bottom_at": "Γ", "valence_spin_splitting_meV": 0, "valence_spin_splitting_coefficient_α_eV_Å": 0, "conduction_spin_splitting_meV": 0, "conduction_spin_splitting_coefficient_α_eV_Å": 0}, "ground_state": {"method": "r²SCAN+rVV10", "program": "dft", "energy_above_hull_meV_per_atom": 41, "magnetic_order": "none"}, "notes_on_the_results": {"notes": ["Without the coupling, neither edge is a threefold level that lies clear of the other bands, so no split-off energy is given."]}, "run_times": {"this_property": ["r²SCAN single point (14 atoms, 45 k-points): 11 s on 4 vCPUs (Intel Xeon).", "r²SCAN single point (14 atoms, 180 k-points): 11 s on 16 vCPUs (Intel Xeon).", "r²SCAN single point with band energies (14 atoms, 45 k-points, bands at 101 k-points): 9 s on 16 vCPUs (AMD EPYC).", "r²SCAN single point with band energies, 2 runs (14 atoms, 45 k-points): 16 s (bands at 10 k-points) and 20 s (bands at 24 k-points) on 4 vCPUs (Intel Xeon).", "r²SCAN+SOC single point with band energies (14 atoms, 45 k-points, with a search for the band edges over many further k-points): 26 s on 16 vCPUs (Intel Xeon).", "Together these used 15 vCPU-minutes."]}}